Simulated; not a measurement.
{"film": "amorphous In–Ga oxide (In:Ga = 1:1)", "defect": "an oxygen vacancy", "method": "Plane-wave PAW DFT in VASP 6.6.1, with the potentials In_d, Ga_d_GW, Zn, O and H, at 450 eV, in a periodic amorphous cell of about 72 metal atoms, made self-consistent at the one k-point (¼, ¼, ¼). Each run begins with a rough one in PBEsol, which in a charged cell gives a BRMIX warning, as it starts from neutral atoms. Every run is a single point at a structure that r²SCAN relaxed in our DFT code, in a cell that a learned potential had quenched. A defect's structure is a minimum from a search about one site. It needn't be the lowest there, nor its charge the stable one. The cell has one defect for about 100 O, and a uniform background cancels any charge. Its O are matched to the perfect film's by the least movement, which also names any vacant site, and a distance from the defect is from the nearest of that site and its H. r²SCAN and LAK are meta-GGAs, and HSE06 is a screened hybrid. A quadrupole coupling, as NMR sees it, is C_Q = eQV_zz/h, where V_zz is the largest principal value in size of the electric field gradient at the nucleus, with the atoms at rest and no spin. η is that tensor's asymmetry, from 0 to 1, and near 1 the sign of C_Q means little. Q is 2.85783 for ²H, −25.58 for ¹⁷O, 772 for ¹¹⁵In, 107 for ⁷¹Ga and 122 for ⁶⁷Zn, in mb (Pyykkö, Mol. Phys. 116, 1328, 2018), the last good to 8%. The cores are frozen, so their polarisation is left out. The atoms described are any H, any hydroxyl's O, the nearest metal to any H on metal and, where electrons are trapped, the nearby metal or pair of metals whose spheres gain most s electrons in r²SCAN. Beside an H, those must also match the metals that hold the electrons in our DFT code. If that leaves no O or no metal, the most changed one is added, which is that within 4 Å whose 1s level the defect moves most, up or down. In, Ga and Zn count as bonded to O within 2.65, 2.35 and 2.5 Å, and to H within 2.45, 2.2 and 2.25, and H to O within 1.3.", "film's_making": "The film is modelled by 8 cubic, periodic and stoichiometric cells of 180 atoms, with no surface and no hydrogen of their own. A learned potential cooled each from a melt, at 10 K/ps from 1,900 to 700 K, at no pressure. r²SCAN relaxed the cells to zero pressure, though a cube keeps a shear stress of about 1 GPa, and aged them: it put a vacancy (neutral, and +2) or a proton at each O, or a hydride beside each metal atom, relaxed, undid that and relaxed again, and kept any form that was over 0.04 eV lower with no O–O or metal–metal bond. A wider search can still find lower ones. A sputtered or ALD film isn't made so, and its structure may differ.", "known_errors": "Against PySCF's r²SCAN with all electrons in 11 small molecules, the gradients at In, Ga and Zn were on average 10 to 12% too small with the usual potentials, and 2 to 4% with semicore ones, which free the next s and p shells. With either they were about 4% too small at O, and 3% too large at H. In four cells of amorphous InGaZnO₄, semicore potentials raised In's by 10%, Ga's by 9% and Zn's by 4%. No value here is corrected for that. In five defects' cells with the usual potentials, a cutoff of 600 eV or four k-points moved an element's in r²SCAN by under 1% on average. No larger cell was tried, and no second code has repeated a film.", "lab_check": "Against seven measured couplings of Zn, Ga and O in crystalline oxides and hydroxides, r²SCAN's median miss was 20%, which misses our bar of 15%, LAK's 20% and HSE06's 18%. r²SCAN's were 20 to 26% too small at three Ga, 43% at the one Zn, and up to 17% too large at three O. With semicore potentials, which we tried afterwards, its median miss was 18%. We found none at In or H, or in a film.", "series": "Quadrupole couplings: oxygen vacancies in amorphous In–Ga oxide (In:Ga = 1:1)", "cell": {"name": "cell 4, site 108", "atoms_with_no_defect": "In36 Ga36 O108", "side_Å": 13.31, "film's_density_g/cm³": 6.02}, "charge": "0", "metals_about_the_vacant_site_in_the_perfect_film": "InGa2", "atoms_within_4_Å_of_the_defect_or_described_below,_by_their_numbers_in_this_cell,_xyz_in_Å": "the vacant site: 0.00 0.00 0.00; Ga 53: 1.13 0.34 -0.82; Ga 64: -1.14 -0.56 -0.94; In 6: -0.51 1.52 2.08; O 160: 2.70 -0.36 0.07; O 173: -2.20 0.45 1.76; O 172: 1.91 2.01 -0.70; O 79: -2.44 0.75 -1.29; O 87: -2.37 -1.67 -0.09; O 151: -0.65 -1.73 -2.33; O 117: -1.32 2.78 0.52; O 86: 1.17 -0.72 2.82; O 143: 1.45 1.88 2.16; O 93: 2.07 -0.30 -2.56; O 119: 1.54 -2.92 -0.46; O 153: -0.09 1.90 -2.82; In 9: 2.88 -1.57 1.83; In 18: -3.35 1.83 0.61; In 1: -1.90 2.79 -2.07", "nuclei": [{"nucleus": "¹⁷O of atom 153", "is": "the most changed O within 4 Å", "neighbours_(and_how_many_O_each_metal_has)": "In at 2.04 Å (6 O), In at 2.14 Å (5 O), In at 2.15 Å (7 O)", "from_the_defect_Å": 3.4, "in_the_perfect_film": "Ga at 2.11 Å (5 O), In at 2.11 Å (6 O), In at 2.22 Å (5 O), In at 2.28 Å (7 O)", "moved_from_there_Å": 0.46, "in_the_perfect_film_in_r²SCAN": {"C_Q_MHz": -2.46, "η": 0.23}, "C_Q_MHz": {"r²SCAN": 2.51, "LAK": 2.2, "HSE06": 2.76}, "η": {"r²SCAN": 0.91, "LAK": 0.95, "HSE06": 0.86}}, {"nucleus": "⁷¹Ga of atom 53", "is": "a metal with a share of the trapped electrons", "neighbours": "O at 1.84, 1.94 and 2.07 Å; nearest metal Ga at 2.45 Å", "from_the_defect_Å": 1.44, "in_the_perfect_film": "O at 1.81, 1.83, 1.94, 2.03 and 2.11 Å; nearest metal Ga at 2.99 Å", "moved_from_there_Å": 0.42, "s_electrons_gained_in_r²SCAN": 0.15, "in_the_perfect_film_in_r²SCAN": {"C_Q_MHz": -19.0, "η": 0.7}, "C_Q_MHz": {"r²SCAN": -38.7, "LAK": -40.0, "HSE06": -40.2}, "η": {"r²SCAN": 0.59, "LAK": 0.57, "HSE06": 0.58}}, {"nucleus": "⁷¹Ga of atom 64", "is": "a metal with a share of the trapped electrons", "neighbours": "O at 1.86, 1.88 and 1.89 Å; nearest metal Ga at 2.45 Å", "from_the_defect_Å": 1.58, "in_the_perfect_film": "O at 1.81, 1.82, 1.84 and 1.85 Å; nearest metal Ga at 2.99 Å", "moved_from_there_Å": 0.29, "s_electrons_gained_in_r²SCAN": 0.06, "in_the_perfect_film_in_r²SCAN": {"C_Q_MHz": 12.8, "η": 0.34}, "C_Q_MHz": {"r²SCAN": 20.6, "LAK": 21.0, "HSE06": 21.3}, "η": {"r²SCAN": 0.86, "LAK": 0.92, "HSE06": 0.87}}], "other_atoms_within_4_Å": {"columns": "the atom (and its neighbours), its distance from the defect in Å, C_Q in MHz in the perfect film in r²SCAN, the same here in r²SCAN, LAK and HSE06, and η here in r²SCAN", "rows": ["In 6 (4 O, was 6 O) 2.63 -394 -429 -425 -456 0.37", "O 160 (In3Ga) 2.73 2.12 1.53 1.46 1.60 0.48", "O 173 (In2Ga) 2.85 4.91 4.30 4.04 4.47 0.46", "O 172 (In2Ga) 2.86 3.27 3.89 3.61 4.09 0.25", "O 79 (In3Ga) 2.86 -2.48 -3.17 -2.94 -3.27 0.49", "O 87 (InGa2) 2.90 4.05 4.73 4.35 4.97 0.55", "O 151 (In3Ga) 2.97 -3.02 2.33 2.13 2.49 0.76", "O 117 (In3Ga) 3.12 4.00 4.68 4.39 4.88 0.26", "O 86 (In2Ga, was In3Ga) 3.13 -2.23 -2.67 -2.47 -2.79 0.82", "O 143 (In2Ga) 3.21 5.51 5.50 5.15 5.69 0.56", "O 93 (In2Ga2) 3.30 3.10 -3.05 -2.96 -3.07 0.75", "O 119 (In2Ga) 3.34 3.76 3.66 3.38 3.83 0.36", "In 9 (5 O) 3.76 203 168 166 178 0.94", "In 18 (6 O) 3.86 -175 -179 -177 -187 0.80", "In 1 (7 O) 3.96 -187 241 238 252 0.55"]}, "run_times": ["r²SCAN ground state, with core levels and field gradients, in VASP, 2 runs (179 to 180 atoms): 800 to 1,545 s each on 16 vCPUs (AMD EPYC).", "LAK ground state, with core levels and field gradients, in VASP (179 atoms): 1,256 s on 16 vCPUs (Intel Xeon).", "HSE06 ground state, with core levels and field gradients, in VASP (179 atoms): 3,729 s on 16 vCPUs (AMD EPYC)."]}